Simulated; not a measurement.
{"molecule": "Ni(C2H4)(CO)2", "what": "The cross section and rate for the ionisation of dicarbonyl(ethylene)nickel by electrons, with its polarisability, in the gas", "formula": "C4H4NiO2", "ligands": {"C2H4": "ethylene", "CO": "carbonyl"}, "about": "Each species is calculated as one molecule in vacuum, in its lowest form found. Molecules are chosen to fill series, and some have never been made.", "series": ["The ions of M(C2H4)(CO)2, in the gas", "The ions of Ni(CO)2L (L neutral), in the gas", "The ions of Ni(C2H4)(CO)ₙ, in the gas"], "method": {"structure": "The lowest form found of the neutral, a singlet, from starts that the learned potential OrbMol-v2 proposed. It was relaxed in ωB97X-D3(BJ), in PySCF.", "cross_section": "The binary-encounter-Bethe (BEB) model of Kim and Rudd (Phys. Rev. A 50, 3954), a formula with no fitted constant, on the binding and kinetic energies of Hartree–Fock orbitals from PySCF 2.15.1. Those are in def2-TZVP. The level with the largest share (70%) of the orbital that ωB97X-D3(BJ)'s ion lacks is moved to ωB97M-V's vertical ionisation energy, as is any that lies above that, and the others keep Hartree–Fock's energies, which are often too deep. The rates depend strongly on those levels, so they're rougher than the peak. It's the total over all the ions that a collision gives, but leaves out excitation followed by autoionisation. Orbitals of like energies are listed together. Atoms beyond Ne have that basis uncontracted, and SBKJC core potentials, after Huo and Kim (Chem. Phys. Lett. 319, 576). Ionisation from those cores is left out.", "on_G₀W₀'s_levels": "The same sum, on ωB97X-D3(BJ)'s orbitals in that basis, with their binding energies from PySCF's G₀W₀ (density-fitted, by analytic continuation), and with no level moved. Each estimates a band of the photoelectron spectrum, without spin–orbit coupling, though beyond about 20 eV a real band often breaks up into satellites. Levels that DFT puts deeper than 40 eV only keep DFT's energies, and are marked so. A level's make-up is Löwdin's, in the free atoms' orbitals.", "dipole_and_polarisability": "ωB97M-V without its VV10 term, in PySCF, with all electrons in x2c-TZVPPall and diffuse functions. The polarisability is the electronic part alone, from the dipole in small static fields."}, "checks_against_measurements": ["On 1 measured peak cross section of a transition metal's compound, BEB on Hartree–Fock's levels is off by 0.30 Å² (2.0%), but that is too few to judge. BEB on G₀W₀'s levels is off by 9.7%.", "The rates, and the cross sections away from the peak, aren't checked.", "On 23 measured first photoelectron bands of transition metals' compounds (mostly closed shells), G₀W₀ is off by a mean of 0.25 eV (2.6%) and at most 0.7 eV, which passes the limit of 5% that was set beforehand. Their deeper levels aren't checked.", "On 16 measured polarisabilities (of hydrides, halides, three metallocenes and OsO4), ωB97M-V is off by a mean of 0.31 Å³ (3.6%), which passes the limit of 6% that was set beforehand, as do its trends. It had no case like this one, so this counts as unchecked."], "doubts": ["Some of these results are doubtful; see the notes after them."], "vertical_ionisation_energy_eV": {"ωB97M-V": 7.89, "PBE0-D3(BJ)": 7.99, "r²SCAN-D4": 8.51, "B2GP-PLYP-D3(BJ)": 9.49, "CCSD(T)": 8.4}, "Hartree–Fock_orbitals_[binding_eV,kinetic_eV,electrons]": [[8.5, 123.3, 2], [10.2, 64.5, 2], [11.6, 199.4, 2, "moved to the ionisation energy"], [12.2, 196.3, 2], [12.4, 216.9, 2], [12.5, 156.7, 2], [13.7, 47.0, 2], [15.9, 46.4, 2], [17.1, 29.7, 2], [17.1, 62.2, 2], [17.6, 55.4, 8], [18.5, 59.3, 2], [21.5, 35.5, 2], [22.2, 69.5, 4], [27.8, 39.3, 2], [41.4, 78.0, 4], [85.4, 125.7, 6], [131.2, 66.3, 2], [307.5, 436.1, 8], [562.3, 794.4, 4]], "BEB_cross_section_Å²": {"8 eV": 0.00531, "10 eV": 0.221, "12 eV": 0.616, "15 eV": 1.42, "20 eV": 3.3, "30 eV": 7.21, "50 eV": 11.2, "70 eV": 12.7, "100 eV": 13.2, "200 eV": 11.7, "500 eV": 7.63, "1000 eV": 4.86}, "its_peak": {"eV": 100, "Å²": 13.2}, "BEB_rate_coefficient_for_Maxwellian_electrons_m³_per_s": {"kT = 2 eV": {"value": 3.3e-16, "with_the_methods'_highest_and_lowest_ionisation_energies": [2e-16, 3.3e-16]}, "kT = 3 eV": {"value": 2.2e-15, "with_the_methods'_highest_and_lowest_ionisation_energies": [1.6e-15, 2.2e-15]}, "kT = 5 eV": {"value": 1.3e-14, "with_the_methods'_highest_and_lowest_ionisation_energies": [1.1e-14, 1.3e-14]}, "kT = 10 eV": {"value": 7.4e-14, "with_the_methods'_highest_and_lowest_ionisation_energies": [6.8e-14, 7.4e-14]}}, "on_G₀W₀'s_levels": {"G₀W₀_levels_[binding_eV,kinetic_eV,electrons,make-up]": [[8.2, 179.0, 2, "72% Ni 3d"], [8.3, 142.6, 2, "54% Ni 3d, 28% C 2p"], [8.3, 215.5, 2, "91% Ni 3d"], [8.4, 173.8, 2, "69% Ni 3d"], [8.5, 207.5, 2, "88% Ni 3d"], [10.8, 74.7, 2, "70% C 2p, 23% Ni 3d"], [13.1, 31.9, 2, "50% C 2p, 46% H 1s"], [14.8, 39.8, 2, "65% C 2p, 24% H 1s"], [14.8, 75.0, 2, "33% C 2s, 25% C 2p"], [16.0, 55.9, 10, "58% O 2p, 29% C 2p"], [16.1, 27.4, 2, "65% C 2p, 27% H 1s"], [19.0, 69.6, 4, "50% O 2p, 22% C 2s"], [19.6, 35.7, 2, "35% C 2s, 35% H 1s"], [24.4, 40.1, 2, "64% C 2s, 21% H 1s"], [35.0, 79.1, 4, "57% O 2s"], [73.2, 125.5, 6, "99% Ni 3p", "DFT's"], [114.1, 66.0, 2, "97% Ni 3s", "DFT's"], [281.3, 435.4, 8, "99% C 1s", "DFT's"], [525.3, 793.7, 4, "100% O 1s", "DFT's"]], "BEB_cross_section_Å²": {"10 eV": 0.432, "12 eV": 1.04, "15 eV": 2.08, "20 eV": 4.78, "30 eV": 9.43, "50 eV": 13.8, "70 eV": 15.3, "100 eV": 15.7, "200 eV": 13.8, "500 eV": 8.93, "1000 eV": 5.67}, "its_peak": {"eV": 94, "Å²": 15.7}, "BEB_rate_coefficient_for_Maxwellian_electrons_m³_per_s": {"kT = 2 eV": 5.3e-16, "kT = 3 eV": 3.4e-15, "kT = 5 eV": 1.9e-14, "kT = 10 eV": 9.8e-14}, "agreement": "Its first level, at 8.17 eV, is 3% above ωB97M-V's vertical ionisation energy without its spin–orbit shift. Its peak is 19% above that on Hartree–Fock's levels, and its rate at kT = 3 eV is 53% above theirs."}, "in_ωB97M-V": {"dipole_moment_D": 0.88, "mean_polarisability_Å³": 12.2}, "atoms_in_ωB97X-D3(BJ)_Å": "Ni 0.000 0.000 0.000; C 1.459 -0.844 1.095; C 1.620 -1.164 -0.248; H 2.058 -0.063 1.554; H 1.020 -1.557 1.785; H 2.346 -0.638 -0.860; H 1.309 -2.132 -0.628; C -0.958 0.861 1.245; O -1.564 1.406 2.036; C -0.615 0.162 -1.675; O -1.006 0.264 -2.736", "notes_on_the_results": {"doubts": ["ωB97M-V is 0.51 eV from CCSD(T) for the vertical ionisation energy, so the main value is unsure.", "CCSD(T) is unsure, since its triples move it by 0.87 eV for the vertical ionisation energy.", "The double hybrid lies 0.98 eV outside the other functionals' range for the vertical ionisation energy. Either side may be wrong, as where one determinant describes a species badly."]}, "run_times": ["ωB97X-D3(BJ) relaxations of a neutral species, with its vibrations, and its single points in four functionals and with spin–orbit coupling, and its ions at that structure, its Hartree–Fock orbitals and its dipole in small fields, in PySCF (11 atoms): 1,019 s on 8 vCPUs (AMD EPYC).", "ωB97X-D3(BJ) single points of a neutral and its cation, with the neutral's Hartree–Fock orbitals and G0W0 levels, in PySCF (11 atoms): 118 s on 4 vCPUs (AMD EPYC)."]}